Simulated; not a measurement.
{"reaction": "[Ti(OH)₄(H₂O)₂] + NH₃ ⇌ [Ti(NH₃)(OH)₄(H₂O)] + H₂O", "what": "Exchange of hydroxide, oxide or water for NH₃, to give Ti(IV) with 1 × ammonia, at a net charge of 0", "ligand": {"name": "ammonia", "as_a_neutral_molecule": "NH₃", "SMILES_without_its_movable_protons,_and_with_its_donors_numbered": "[NH3:1]"}, "about": "An equilibrium in water at 25 °C and infinite dilution, of the sort that decides what wet etches, cleans and polishes dissolve and keep in solution. A complex here has one central atom, and is given in its lowest form found, with whatever number of bound waters that has. Ions and ligands are crossed to fill series, so many of these species would really precipitate, polymerise or react further, or form too slowly to be seen, and none of that is considered.", "series": ["Exchange of hydroxide, oxide or water for NH₃, to give M(IV) with 1 × ammonia, at a net charge of 0", "Exchange of hydroxide, oxide or water for L, with a charge of 0, to give Ti(IV) with 1 × L, at a net charge of 0", "Exchange of hydroxide, oxide or water for NH₃, to give Ti(IV) with n × ammonia, at a net charge of 0", "Exchange of hydroxide, oxide or water for NH₃, to give Ti(IV) with 1 × ammonia, at a net charge of q"], "method": {"solvent": "There are two models of the water, both inside a continuum. The fuller one gives each solute 12 explicit outer waters, beyond any that are bound to its centre. The other has no outer waters. The continuum has no hydrogen bonds, and hydrates small or highly charged ions too weakly, so without outer waters a reaction that neutralises charge is often too favourable by many powers of ten.", "structures": "The learned potential OrbMol-v2, with a cheap continuum and corrections from DFT, searched the number of bound waters, the donors, the protons' places, the shape and the conformation. The lowest forms were then relaxed in B3LYP-D4 by PySCF, in C-PCM water with SMD's radii, with def2-SVP on H to F, def2-TZVP on heavier atoms (less the main groups' f functions), and diffuse functions on N, chalcogens and halogens. They were ranked by their free energy in ωB97M-V, the main method, less 8 kJ/mol for each bound water, which is our estimate of its gain from outer waters. The lowest was given outer waters, as were any close second and any likely form with one or two more bound waters, which may last only among outer ones. The lowest of those was then taken, by that method and the potential's vibrations, or by DFT's own where those were in doubt. It's used in every method. The model with no outer waters uses the form from which that cluster was begun, which needn't be its own lowest. Except under its clusters, a species is described below as it is with no outer waters.", "outer_waters": "The learned potential searched about 250 arrangements of the outer waters on that form, and B3LYP-D4 relaxed the whole of the likeliest cluster in which the solute keeps its protons and ligands. Its vibrations are from one-sided differences of DFT's forces, less the potential's estimate of their anharmonic error. A solute X has the chemical potential of X(H₂O)₁₂, less that of (H₂O)₁₂ at a twelfth of the liquid's concentration. One minimum so stands for the liquid's many arrangements. Bound waters may come off as it relaxes, which leaves more than 12 outer ones, and those further ones are subtracted at water's own chemical potential. The solute's conformation isn't searched again among the waters, so it may keep an inner hydrogen bond that they would really open. A free ligand, or an ion with only water's ligands, usually has the mean of two or three independent searches. Any CCSD(T) value with outer waters is ωB97M-V's, plus what CCSD(T) changes in the reaction without them, in which each proton is for this counted as H₃O⁺ less H₂O. There is none if a species has another form among the waters.", "free_energies": "All methods share the terms for nuclear motion: a rigid rotor with B3LYP-D4's unscaled harmonic vibrations, from differences of its forces, with Grimme's free-rotor entropy for modes under about 100 cm⁻¹. Small imaginary wavenumbers, which waters' nearly free turns often give, count as real. The terms include the spin's multiplicity and the symmetry number, which for a complex and its clusters is that of its donors on the nearest ideal polyhedron, halved if it's chiral and its ligand isn't. A linear complex has the whole molecule's, if that is larger. Other forms, conformers and orbital degeneracy aren't counted. Solutes are at 1 mol/L, and water is the pure liquid.", "stand_ins": "So it searched again, with a closed-shell element standing in for the centre, for the outer waters of [Ti(OH)₄(H₂O)₂], and for the outer waters of [Ti(NH₃)(OH)₄(H₂O)]. DFT relaxed both results with the real element, and the second was taken if it was clearly lower or a new form.", "energies": "Final energies are single points by PySCF, in the def2-TZVPD basis with density fitting, in SMD's continuum of water at 25 °C, with SMD18's radii for Br and I and at least 2 Å for each metal. Elements past Kr have def2's scalar-relativistic core potentials, and there is no other relativity, no spin–orbit coupling and no counterpoise correction. The second continuum is C-PCM, with 1.2 times the van der Waals radii (1.32 Å for H, and at least 2.4 Å for metals) and no surface tensions. The values in a vacuum are on the same structures. There most ions with two or more negative charges don't bind their last electrons, which only the basis holds in. CCSD(T) is a composite estimate of its basis limit in a vacuum, with ωB97M-V's solvation energy added: Hartree–Fock in quadruple zeta, MP2's correlation extrapolated from triple and quadruple zeta (both by PySCF), and Psi4's DLPNO-CCSD(T) less its local MP2 in triple zeta, with its normal cut-offs, but for a tight one on pairs and looser ones on triples. The bases are jun-cc-pV(n+d)Z for H, B to F and Al to Cl, cc-pwCVnZ for the d block, and aug-cc-pwCVnZ less its highest diffuse shell for the heavier p block, with core potentials from Cu on. The d block's outer cores and the heavier p block's d shells are correlated, and other cores are frozen. On 14 small reactions of ours, the local approximation was 0.014 eV (0.6% of their mean size) from canonical CCSD(T) on average, and at most 0.04 eV (3%), and bound every complex a little too weakly. The local approximation can err more for a metal's oxo ions than for other species. On seven such reactions it was within 0.04 eV of canonical CCSD(T) for four, and off by 1.0, 2.2 and 2.3 powers of ten for the rest, the last being for HMnO₄'s pKa with no outer waters, which it puts at −2.0 against the canonical −4.3 (about 50% off).", "water": "With outer waters, a water molecule's chemical potential is the step from (H₂O)₁₂ to (H₂O)₁₃, by the means of about 16 searches of each. Without them, it's that of one molecule in the continuum, at 55.34 mol/L.", "properties": "Charges, spins and Wiberg's bond orders are of ωB97M-V's orbitals in SMD, in intrinsic atomic orbitals that are built on the free atoms' Hartree–Fock orbitals. The frontier levels are that calculation's too, where the lowest empty one is often a diffuse state, and the dipole is about the centre of mass.", "tests": "Of 464 species that were searched again with twice the starts, 13 came out over 14 kJ/mol lower with outer waters, which is 2.5 powers of ten in a constant, and 13 as much higher. The largest fall was 25 kJ/mol. Of 925 searches of outer waters on ions that had several, 1 ended over 25 kJ/mol above their middle one, or the lower of two. Such a stray is left out, but wouldn't be noticed in a complex with a ligand, which nearly always has only one. In 189 reactions with no outer waters, ωB97M-V/def2-QZVPPD was 2.9 kJ/mol from the main method on average (4.2% of their free energies' mean size). In 189 reactions with no outer waters, ωB97M-V by Psi4 was 0.9 kJ/mol from the main method on average (1.3% of their free energies' mean size).", "runs": "The runs below include those on rival forms, whose warnings needn't apply to the forms that are used."}, "doubts": ["Some of these results are doubtful; see the notes after them."], "results": [{"model": "with 12 outer waters", "equation": "[Ti(OH)₄(H₂O)₂] + NH₃ ⇌ [Ti(NH₃)(OH)₄(H₂O)] + H₂O", "known_error": "We found too few measured constants of this sort to check it. As a rough guide, this is the check of our binding constants. Against 553 binding constants that were measured, or follow from measured constants, ωB97M-V's values with 12 outer waters were 2.5 powers of ten off on average (50% of their mean size), with a mean error of +1.8.", "scatter": "Independent searches of one solute's outer waters scatter by about 6 kJ/mol, which here is a standard deviation of about 1.4 in the value.", "log₁₀ K of exchange": {"ωB97M-V": 4.8, "PBE0-D3(BJ)": 4.6, "r²SCAN-D4": 3.6, "CCSD(T)": 5.1}, "agreement": "The 4 methods agree in sign, and span 1.5, or 31% of ωB97M-V's value. They share the structures and the model of the water, whose errors aren't in that spread."}, {"model": "with no outer waters", "equation": "[Ti(OH)₄(H₂O)₂] + NH₃ ⇌ [Ti(NH₃)(OH)₄(H₂O)] + H₂O", "known_error": "We found too few measured constants of this sort to check it. As a rough guide, this is the check of our binding constants. Against 553 binding constants that were measured, or follow from measured constants, ωB97M-V's values with no outer waters were 9.3 powers of ten off on average (185% of their mean size), with a mean error of +9.3.", "log₁₀ K of exchange": {"ωB97M-V": 3.0, "PBE0-D3(BJ)": 3.7, "r²SCAN-D4": 3.1, "LC-ωPBE-D3(BJ)": 3.8, "CCSD(T)": 3.3}, "agreement": "The 5 methods agree in sign, and span 0.8, or 27% of ωB97M-V's value. They share the structures and the model of the water, whose errors aren't in that spread.", "in_another_continuum": {"ωB97M-V in C-PCM": 2.0}}], "free_energy's_parts_kJ_per_mol": {"ωB97M-V energy in a vacuum": 6.5, "ωB97M-V SMD solvation": -33.2, "B3LYP-D4 nuclear motion, with spin and symmetry": 9.7, "total with no outer waters": -17.1, "ωB97M-V change to the model with outer waters": -10.5, "total with 12 outer waters": -27.6}, "species": [{"species": "[Ti(OH)₄(H₂O)₂]", "spin": "singlet", "coordination_number": 6, "shape": "distorted octahedral", "opposite_each_other": ["H₂O and OH", "H₂O and OH", "OH and OH"], "bonds_to_the_centre": [{"donor": "OH", "B3LYP-D4_lengths_Å": [1.843, 1.851, 1.873, 1.9], "ωB97M-V_bond_orders": [0.96, 0.92, 0.86, 0.77]}, {"donor": "H₂O", "B3LYP-D4_lengths_Å": [2.32, 2.424], "ωB97M-V_bond_orders": [0.22, 0.17]}], "ωB97M-V_charges_e": {"Ti": 1.49, "OH, on average": -0.43, "H₂O, on average": 0.12}, "most_positive_proton": {"on": "O", "ωB97M-V_charge_e": 0.427, "B3LYP-D4_bond_length_Å": 0.97}, "ωB97M-V_levels_eV": {"highest filled": -10.737, "lowest empty": 0.595}, "ωB97M-V_dipole_D": 10.85, "ωB97M-V_SMD_solvation_energy_kJ_per_mol": -156.3, "CCSD_T1_diagnostic": 0.0224, "B3LYP-D4_zero_point_energy_kJ_per_mol": 260.5, "symmetry_number": 2, "searched": {"relaxations by the learned potential": 264, "constitutions ranked by DFT": 17, "forms that DFT began to relax": 7}, "other_forms": [{"form": "[Ti(OH)₄]", "spin": "singlet", "shape": "tetrahedral", "donors": {"OH": 4}, "free_energy_above_it_with_no_outer_waters_kJ_per_mol": {"ωB97M-V": -23.2, "PBE0-D3(BJ)": -31.7, "r²SCAN-D4": -17.3, "LC-ωPBE-D3(BJ)": -33.4}}, {"form": "[Ti(OH)₄(H₂O)]", "spin": "singlet", "shape": "trigonal bipyramidal", "donors": {"OH": 4, "H₂O": 1}, "free_energy_above_it_with_no_outer_waters_kJ_per_mol": {"ωB97M-V": -15.1, "PBE0-D3(BJ)": -18.9, "r²SCAN-D4": -11.7, "LC-ωPBE-D3(BJ)": -19.8}}], "forms_compared_with_outer_waters": {"about": "Each is from its own search, and as DFT left it. Their free energies are by ωB97M-V and the learned potential's vibrations, and are unsure by about 10 kJ/mol. ", "forms": [{"form": "[Ti(OH)₄(H₂O)₂]", "spin": "singlet", "shape": "octahedral", "donors": {"OH": 4, "H₂O": 2}, "free_energy_kJ_per_mol": 0}, {"form": "[Ti(OH)₄(H₂O)]", "spin": "singlet", "shape": "trigonal bipyramidal", "donors": {"OH": 4, "H₂O": 1}, "free_energy_kJ_per_mol": 0}, {"form": "[Ti(OH)₄]", "spin": "singlet", "shape": "tetrahedral", "donors": {"OH": 4}, "free_energy_kJ_per_mol": 4}]}, "its_clusters_with_outer_waters": [{"hydrogen_bonds_given_to_the_outer_waters": 8, "hydrogen_bonds_taken_from_them": 6, "ωB97M-V_charge_on_them_e": 0.03, "B3LYP-D4_bonds_to_the_centre_Å": {"OH": [1.845, 1.846, 1.859, 1.969], "H₂O": [2.232, 2.536]}, "ωB97M-V_chemical_potential_less_that_with_no_outer_waters_kJ_per_mol": 7.1}, {"hydrogen_bonds_given_to_the_outer_waters": 6, "hydrogen_bonds_taken_from_them": 6, "ωB97M-V_charge_on_them_e": 0.01, "B3LYP-D4_bonds_to_the_centre_Å": {"OH": [1.823, 1.834, 1.872, 1.958], "H₂O": [2.372, 2.415]}, "ωB97M-V_chemical_potential_less_that_with_no_outer_waters_kJ_per_mol": -1.8}]}, {"species": "NH₃", "spin": "singlet", "most_positive_proton": {"on": "N", "ωB97M-V_charge_e": 0.304, "B3LYP-D4_bond_length_Å": 1.023}, "ωB97M-V_most_negative_donor's_charge_e": -0.91, "ωB97M-V_levels_eV": {"highest filled": -10.225, "lowest empty": 1.528}, "ωB97M-V_dipole_D": 2.06, "ωB97M-V_SMD_solvation_energy_kJ_per_mol": -13.8, "CCSD_T1_diagnostic": 0.0081, "B3LYP-D4_zero_point_energy_kJ_per_mol": 88.7, "symmetry_number": 3, "searched": {"relaxations by the learned potential": 88, "constitutions ranked by DFT": 1, "forms that DFT began to relax": 1}, "its_clusters_with_outer_waters": [{"hydrogen_bonds_given_to_the_outer_waters": 0, "hydrogen_bonds_taken_from_them": 1, "ωB97M-V_charge_on_them_e": -0.11, "ωB97M-V_chemical_potential_less_that_with_no_outer_waters_kJ_per_mol": 13.4}, {"hydrogen_bonds_given_to_the_outer_waters": 0, "hydrogen_bonds_taken_from_them": 1, "ωB97M-V_charge_on_them_e": -0.12, "ωB97M-V_chemical_potential_less_that_with_no_outer_waters_kJ_per_mol": 7.4}, {"hydrogen_bonds_given_to_the_outer_waters": 1, "hydrogen_bonds_taken_from_them": 1, "ωB97M-V_charge_on_them_e": -0.1, "ωB97M-V_chemical_potential_less_that_with_no_outer_waters_kJ_per_mol": 12.0}]}, {"species": "[Ti(NH₃)(OH)₄(H₂O)]", "spin": "singlet", "coordination_number": 6, "shape": "distorted octahedral", "opposite_each_other": ["H₂O and OH", "NH₃ and OH", "OH and OH"], "bonds_to_the_centre": [{"donor": "NH₃", "B3LYP-D4_lengths_Å": [2.304], "ωB97M-V_bond_orders": [0.3]}, {"donor": "OH", "B3LYP-D4_lengths_Å": [1.852, 1.867, 1.879, 1.882], "ωB97M-V_bond_orders": [0.92, 0.88, 0.84, 0.84]}, {"donor": "H₂O", "B3LYP-D4_lengths_Å": [2.524], "ωB97M-V_bond_orders": [0.15]}], "ωB97M-V_charges_e": {"Ti": 1.46, "NH₃": 0.19, "OH, on average": -0.43, "H₂O": 0.09}, "most_positive_proton": {"on": "O", "ωB97M-V_charge_e": 0.419, "B3LYP-D4_bond_length_Å": 0.97}, "ωB97M-V_levels_eV": {"highest filled": -10.539, "lowest empty": 0.623}, "ωB97M-V_dipole_D": 13.33, "ωB97M-V_SMD_solvation_energy_kJ_per_mol": -172.5, "CCSD_T1_diagnostic": 0.0226, "B3LYP-D4_zero_point_energy_kJ_per_mol": 294.8, "symmetry_number": 1, "searched": {"relaxations by the learned potential": 264, "constitutions ranked by DFT": 13, "forms that DFT began to relax": 7}, "other_forms": [{"form": "[Ti(NH₃)(OH)₄]", "spin": "singlet", "shape": "trigonal bipyramidal", "donors": {"NH₃": 1, "OH": 4}, "free_energy_above_it_with_no_outer_waters_kJ_per_mol": {"ωB97M-V": -12.3, "PBE0-D3(BJ)": -14.9, "r²SCAN-D4": -8.1, "LC-ωPBE-D3(BJ)": -16.5}}, {"form": "[TiO(NH₃)(OH)₂]", "spin": "singlet", "shape": "tetrahedral", "donors": {"NH₃": 1, "OH": 2, "O": 1}, "free_energy_above_it_with_no_outer_waters_kJ_per_mol": {"ωB97M-V": 2.5, "PBE0-D3(BJ)": -2.9, "r²SCAN-D4": 11.9, "LC-ωPBE-D3(BJ)": -9.1}}], "B3LYP-D4_harmonic_wavenumbers_cm⁻¹": "86 94 103 121 134 152 161 175 187 197 230 242 245 267 278 290 302 348 439 484 493 540 555 562 601 622 642 666 677 1185 1574 1586 1588 3454 3570 3574 3765 3795 3806 3826 3830 3844", "B3LYP-D4_atoms_Å": "Ti 0.000 0.000 0.000; N -0.733 0.558 2.112; H -0.619 -0.214 2.773; H -1.723 0.815 2.127; H -0.212 1.351 2.492; O 0.668 -0.880 -1.523; O -1.683 -0.830 -0.090; O 0.495 -2.136 1.251; O -0.407 1.684 -0.654; O 1.673 0.399 0.726; H -1.253 1.829 -1.106; H 1.027 -1.986 2.048; H -2.217 -1.136 0.657; H 0.060 -1.397 -2.074; H 2.006 0.208 1.614; H -0.311 -2.572 1.568", "forms_compared_with_outer_waters": {"about": "Each is from its own search, and as DFT left it. Their free energies are by ωB97M-V and B3LYP-D4's vibrations, since the learned potential's were in doubt here.", "forms": [{"form": "[Ti(NH₃)(OH)₄(H₂O)]", "spin": "singlet", "shape": "octahedral", "donors": {"NH₃": 1, "OH": 4, "H₂O": 1}, "free_energy_kJ_per_mol": 0}, {"form": "[Ti(NH₃)(OH)₄]", "spin": "singlet", "shape": "trigonal bipyramidal", "donors": {"NH₃": 1, "OH": 4}, "free_energy_kJ_per_mol": 8}]}, "its_clusters_with_outer_waters": [{"hydrogen_bonds_given_to_the_outer_waters": 5, "hydrogen_bonds_taken_from_them": 5, "ωB97M-V_charge_on_them_e": -0.05, "B3LYP-D4_bonds_to_the_centre_Å": {"NH₃": [2.271], "OH": [1.803, 1.9, 1.941, 1.943], "H₂O": [2.21]}, "ωB97M-V_chemical_potential_less_that_with_no_outer_waters_kJ_per_mol": -6.0}], "the_first_cluster's_B3LYP-D4_atoms_Å": "Ti 0.000 0.000 0.000; N -1.100 0.832 1.804; H -1.061 0.168 2.579; H -2.087 1.005 1.606; H -0.703 1.712 2.138; O 1.000 -0.890 -1.348; O -1.584 -1.106 -0.188; O 0.553 -1.511 1.516; O -0.638 1.367 -0.986; O 1.536 0.888 0.791; H -1.462 1.916 -0.867; H 1.510 -1.775 1.535; H -1.628 -1.958 0.288; H 0.449 -1.145 -2.110; H 1.737 0.678 1.715; H 0.016 -2.340 1.491; O 3.990 0.015 0.011; H 3.107 0.424 0.206; H 4.639 0.630 0.383; O -1.159 -3.564 1.137; H -0.720 -4.185 0.487; H -1.550 -4.113 1.832; O 3.172 -2.187 1.471; H 3.611 -1.414 1.044; H 3.633 -2.344 2.327; O -1.453 -1.844 -2.783; H -2.077 -1.336 -3.321; H -1.618 -1.564 -1.842; O 4.434 -2.712 3.883; H 5.144 -2.080 4.079; H 3.829 -2.635 4.638; O 0.141 -5.012 -0.694; H -0.378 -4.892 -1.524; H 0.931 -4.422 -0.797; O -2.895 2.741 -0.520; H -2.566 3.221 0.276; H -3.358 1.933 -0.197; O 2.266 -3.282 -0.939; H 2.675 -3.138 -0.061; H 1.819 -2.415 -1.112; O 0.974 3.566 0.931; H 1.620 3.944 1.545; H 1.201 2.601 0.877; O -1.648 4.172 1.497; H -1.840 3.874 2.398; H -0.698 3.938 1.347; O -3.929 0.224 0.016; H -3.087 -0.307 -0.043; H -4.309 -0.001 0.878; O -1.357 -4.558 -2.988; H -1.466 -3.574 -2.946; H -2.253 -4.914 -2.898"}], "notes_on_the_results": {"doubts": ["[Ti(NH₃)(OH)₄(H₂O)]: In a cluster with outer waters: It has an imaginary wavenumber of 118i cm⁻¹, which was counted as real, so it may not be a minimum."]}, "run_times": ["a search by a learned potential (OrbMol-v2, with a cheap continuum), with single points by B3LYP-D4 in C-PCM water in PySCF, 4 runs (3 to 18 atoms): 18 to 163 s each on 8 vCPUs (AMD EPYC, Intel Xeon).", "relaxation of the likeliest forms by B3LYP-D4 in C-PCM water, in PySCF, 4 runs (15 to 16 atoms): 50 to 199 s each on 8 vCPUs (AMD EPYC, Intel Xeon).", "a search by a learned potential (OrbMol-v2, with a cheap continuum), with single points and forces by B3LYP-D4 in C-PCM water in PySCF, 2 runs (18 to 19 atoms): 146 to 219 s each on 8 vCPUs (AMD EPYC, Intel Xeon).", "relaxation of the likeliest forms by B3LYP-D4 in C-PCM water, in PySCF, 2 runs (3 to 4 atoms): 17 to 23 s each on 4 vCPUs (AMD EPYC).", "vibrations by B3LYP-D4 in C-PCM water, in PySCF, 6 runs (3 to 13 atoms): 5 to 366 s each on 4 vCPUs (AMD EPYC).", "def2-TZVPD single points in PySCF, in four functionals in SMD water, and in ωB97M-V also in C-PCM and a vacuum, 12 runs (3 to 16 atoms): 11 to 541 s each on 4 vCPUs (AMD EPYC).", "vibrations by B3LYP-D4 in C-PCM water, in PySCF, 2 runs (15 to 16 atoms): 186 to 216 s each on 16 vCPUs (AMD EPYC).", "a search for forms with more bound waters by a learned potential (OrbMol-v2, with a cheap continuum), with single points by B3LYP-D4 in C-PCM water in PySCF, 2 runs (18 to 19 atoms): 52 to 66 s each on 8 vCPUs (AMD EPYC, Intel Xeon).", "a search of outer waters by a learned potential (OrbMol-v2, with a cheap continuum), 13 runs (40 to 52 atoms): 400 to 972 s each on 32 vCPUs (AMD EPYC, Intel Xeon).", "relaxation with outer waters by B3LYP-D4 in C-PCM water, in PySCF, 23 runs (40 to 52 atoms): 252 to 1,223 s each on 16 vCPUs (AMD EPYC, Intel Xeon).", "a search of outer waters by a learned potential (OrbMol-v2, with a cheap continuum), with a closed-shell stand-in for the centre, 10 runs (45 to 52 atoms): 612 to 1,769 s each on 32 vCPUs (AMD EPYC, Intel Xeon).", "def2-TZVPD single points in PySCF, in three functionals in SMD water, 10 runs (45 to 52 atoms): 791 to 1,207 s each on 16 vCPUs (AMD EPYC, Intel Xeon).", "vibrations with outer waters by B3LYP-D4 in C-PCM water, in PySCF, 11 runs (40 to 52 atoms): 763 to 2,056 s each on 32 vCPUs (AMD EPYC, Intel Xeon).", "def2-TZVPD single points in PySCF, in three functionals in SMD water, 3 runs (40 atoms): 663 to 699 s each on 8 vCPUs (AMD EPYC)."]}